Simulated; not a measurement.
{"formula": "C2H6NO4RbS2", "space_group": "P2_1/c", "property": "electric field gradients and quadrupole couplings", "method": {"name": "r²SCAN+rVV10", "program": "dft", "known_error": "In our tests on 74 crystals, 83 quadrupole couplings of various elements lay typically 10% from the measured ones, and within 25% four times in five, though small ones can be far off."}, "notes": ["The gradients are for atoms at rest. Vzz is the tensor's principal value of largest size. A coupling is the size of eQVzz/h, for the isotope's tabulated quadrupole moment Q (Stone, IAEA, INDC(NDS)-0833, 2021). A site's number counts its element's sites in the structure's order.", "Our tests had no ²H, and no ¹⁴N in a molecule. Where water or a CH₃, NH₃ or NH₄ group turns, a measured coupling is an average, and can be far smaller.", "The remaining notes are on the crystal's structure and ground state.", "The gap in r²SCAN+rVV10 is typically 20 to 30% too narrow, by our tests."], "caution": "Some of these results are doubtful; see the notes after them.", "values": {"sites": {"Rb": {"Vzz_1e21_V_per_m2": 1.84, "asymmetry": 0.39, "isotope": "87Rb", "quadrupole_coupling_size_MHz": 5.95, "highest_NQR_line_MHz": 3.05}, "C1": {"Vzz_1e21_V_per_m2": 2.09, "asymmetry": 0.06}, "C2": {"Vzz_1e21_V_per_m2": 2.24, "asymmetry": 0.13}, "O1": {"Vzz_1e21_V_per_m2": 12.7, "asymmetry": 0.05, "isotope": "17O", "quadrupole_coupling_size_MHz": 7.86, "highest_NQR_line_MHz": 2.36}, "O2": {"Vzz_1e21_V_per_m2": 12.2, "asymmetry": 0.1, "isotope": "17O", "quadrupole_coupling_size_MHz": 7.55, "highest_NQR_line_MHz": 2.26}, "O3": {"Vzz_1e21_V_per_m2": 12.5, "asymmetry": 0.07, "isotope": "17O", "quadrupole_coupling_size_MHz": 7.73, "highest_NQR_line_MHz": 2.32}, "O4": {"Vzz_1e21_V_per_m2": 12.4, "asymmetry": 0.08, "isotope": "17O", "quadrupole_coupling_size_MHz": 7.67, "highest_NQR_line_MHz": 2.3}, "N": {"Vzz_1e21_V_per_m2": 8.48, "asymmetry": 0.74, "Vzz_axis": "at 28° to its shortest bond (to S)", "isotope": "14N", "quadrupole_coupling_size_MHz": 4.19, "highest_NQR_line_MHz": 3.92}, "H1": {"Vzz_1e21_V_per_m2": 2.75, "asymmetry": 0.04, "isotope": "2H", "quadrupole_coupling_size_MHz": 0.19, "highest_NQR_line_MHz": 0.144}, "H2": {"Vzz_1e21_V_per_m2": 2.7, "asymmetry": 0.04, "isotope": "2H", "quadrupole_coupling_size_MHz": 0.186, "highest_NQR_line_MHz": 0.142}, "H3": {"Vzz_1e21_V_per_m2": 2.74, "asymmetry": 0.04, "isotope": "2H", "quadrupole_coupling_size_MHz": 0.19, "highest_NQR_line_MHz": 0.144}, "H4": {"Vzz_1e21_V_per_m2": 2.72, "asymmetry": 0.04, "isotope": "2H", "quadrupole_coupling_size_MHz": 0.188, "highest_NQR_line_MHz": 0.143}, "H5": {"Vzz_1e21_V_per_m2": 2.7, "asymmetry": 0.04, "isotope": "2H", "quadrupole_coupling_size_MHz": 0.186, "highest_NQR_line_MHz": 0.142}, "H6": {"Vzz_1e21_V_per_m2": 2.76, "asymmetry": 0.05, "isotope": "2H", "quadrupole_coupling_size_MHz": 0.191, "highest_NQR_line_MHz": 0.145}, "S1": {"Vzz_1e21_V_per_m2": -2.45, "asymmetry": 0.96, "isotope": "33S", "quadrupole_coupling_size_MHz": 4.11, "highest_NQR_line_MHz": 2.35}, "S2": {"Vzz_1e21_V_per_m2": 3.55, "asymmetry": 0.9, "isotope": "33S", "quadrupole_coupling_size_MHz": 5.96, "highest_NQR_line_MHz": 3.36}}}, "structure": {"cell": {"a": 7.691, "b": 8.441, "c": 12.204, "beta": 107.55}, "sites": [["Rb", "4e", 0.0694, 0.0283, 0.2935], ["C", "4e", 0.3036, 0.5812, 0.5218], ["C", "4e", 0.4104, 0.1534, 0.6081], ["O", "4e", 0.0083, 0.7262, 0.4055], ["O", "4e", 0.0641, 0.6921, 0.6132], ["O", "4e", 0.3205, 0.5441, 0.247], ["O", "4e", 0.4414, 0.1251, 0.3362], ["N", "4e", 0.2341, 0.6028, 0.0319], ["H", "4e", 0.2324, 0.0321, 0.0125], ["H", "4e", 0.2835, 0.2153, 0.6017], ["H", "4e", 0.3546, 0.6011, 0.4488], ["H", "4e", 0.4137, 0.5867, 0.6026], ["H", "4e", 0.4412, 0.1538, 0.5266], ["H", "4e", 0.5214, 0.2048, 0.6767], ["S", "4e", 0.1398, 0.7286, 0.5199], ["S", "4e", 0.3849, 0.5439, 0.1463]], "relaxed_in": "r²SCAN+rVV10", "starting_structure": "a measured one from the Crystallography Open Database"}, "ground_state": {"method": "r²SCAN+rVV10", "program": "dft", "energy_above_hull_meV_per_atom": 210, "magnetic_order": "none"}, "notes_on_the_results": {"notes": ["By Löwdin's projections, N's p orbital along the axis of Vzz holds 1.17 electrons, and the two across it 1.63 each on average. These counts move charge from anions to cations, so they compare only between sites with like neighbours, and to about 0.03 electron. In our tests such counts followed large changes of a gradient, but not always those of about 10%.", "Where the asymmetry is near 1, Vzz's sign and axis say little."]}, "run_times": {"this_property": ["r²SCAN+rVV10 single point with electric field gradients (64 atoms, 60 k-points): 22 s on 16 vCPUs (AMD EPYC).", "r²SCAN+rVV10 single point (64 atoms, 60 k-points): 40 s on 16 vCPUs (AMD EPYC).", "Together these used 17 vCPU-minutes."]}}